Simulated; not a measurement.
{"formula": "SrNiGa2", "space_group": "Cmcm", "property": "optical response and colour of a metal", "method": {"name": "r²SCAN", "program": "dft", "known_error": "In our tests on 21 metals, its reflectance near 633 nm missed the measured one by 4 percentage points in the median, but by 19 to 28 in copper, TiN and AuAl₂, and in an earlier test by 38 in VN."}, "notes": ["The spectrum is that of independent particles, without local fields or spin–orbit coupling. The free electrons' damping isn't calculated, but taken as 0.1 eV. The transitions between bands are smeared by 0.1 eV, and their lifetimes, which would smooth peaks and dips, are left out.", "A reflectance is a flat surface's at normal incidence, and the colour is that of its mirror reflection in daylight. They and ε are means over polarisations. The film is free-standing and has that mean ε, and the sunlight is AM1.5G. The sphere is far smaller than the wavelength, and a value for a range is a mean over photon energy. The dip is the lowest clear local minimum from 390 to 750 nm, and its place is only rough.", "The lowest plasmon is taken as the first energy at which ε₁ rises through zero with an ε₂ under 2, or under 5 if that zero is sharp. The strongest peak of energy loss can lie far higher. Over 8 eV ε₁ often grazes zero, so the plasmon can be many eV wide, and another zero could have counted. Its energy hasn't been tested against measurement."], "structure": {"cell": {"a": 4.042, "b": 11.245, "c": 7.065}, "sites": [["Sr", "4c", 0, 0.0466, 0.25], ["Ni", "4c", 0, 0.7773, 0.25], ["Ga", "8f", 0, 0.3204, 0.0606]], "relaxed_in": "r²SCAN", "starting_structure": "a calculated one from the Alexandria database"}, "values": {"unscreened_plasma_energy_of_free_electrons_eV": 4.38, "least_unscreened_plasma_energy_over_polarisations_eV": 3.37, "polarisation_of_plasmon_and_onset": "along c", "lowest_plasmon_eV": 12.51, "interband_onset_eV": null, "reflectance_percent": {"450 nm": 39, "550 nm": 41, "633 nm": 53, "650 nm": 55}, "permittivity_at_633_nm": {"ε1": -4.1, "ε2": 9.1}, "dip_in_reflectance": {"wavelength_nm": 500, "reflectance_percent": 37}, "interband_ε2": {"0.5 eV": 56, "0.75 eV": 49, "1 eV": 29, "1.25 eV": 23, "1.5 eV": 15, "2 eV": 8.7, "3 eV": 11, "5 eV": 6.0}, "plasmonic_quality_−ε1/ε2_at_633_nm": 0.45, "colour_CIELAB": {"L*": 71, "a*": 8, "b*": 5, "C*": 10}, "sunlight_absorbed_by_an_opaque_piece_percent": 41, "daylight_through_a_10_nm_film_percent": 45, "width_of_hyperbolic_range_eV": 0.0, "absorption_of_a_small_sphere_in_water_um2_per_um3": {"400 to 700 nm": 24, "700 to 1350 nm": 6.3}, "mean_interband_ε2_from_800_to_2500_nm": 34}, "ground_state": {"method": "r²SCAN", "program": "dft", "energy_above_hull_meV_per_atom": 22, "magnetic_order": "none"}, "notes_on_the_results": {"notes": ["The free electrons' plasma energy is 4.38 eV (4.6 along a, 3.4 along b and 5.0 along c). The plasmon is given for light polarised along c, where the crystal conducts best. That polarisation's ε₁ first rises through zero at 2.29 eV, but with an ε₂ of 7.6 that is too damped to count as a plasmon. The lowest zero that is sharp, or has little loss, is the plasmon at 12.51 eV.", "Up to 8 eV, the mean ε₂ of the transitions between bands has a local peak of 11 at 3.2 eV. For light polarised along c, the ε₂ of the transitions between bands is already over 1 at 0.3 eV, the lowest energy that is looked at, so no onset is given. A clear window, in which it stays under 1 just above the plasmon, is looked for only where the plasmon lies under 5 eV.", "At 633 nm, depending on the polarisation, it reflects 54% along a, 51% along b and 53% along c, a contrast of 3 points.", "The absorption of a small sphere of it in water has no strong, clear peak between 0.5 and 5 eV, but rises to 75 μm² per μm³ by 5 eV. The sphere's plasmon needs ε₁ near −3.5 and a small ε₂.", "From 3.19 eV to 5.76 eV, ε₁ is negative for one polarisation and positive for another, and that is the widest of several such stretches. But to count as hyperbolic it has to be larger in size than ε₂ in both, and no such range is 0.05 eV wide. Within that stretch it comes nearest at 4.40 eV, where ε is −1.1 + 7.6i along a, 3.1 + 6.0i along b and −3.5 + 6.2i along c."]}, "run_times": {"this_property": ["r²SCAN single point with independent-particle optics (8 atoms, 384 k-points, 123 bands, k·p interpolation between the k-points): 2.8 min on 4 vCPUs (AMD EPYC)."]}}